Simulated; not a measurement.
{"formula": "Sc5Si2Te", "space_group": "I4/mcm", "property": "surface energy and work function", "of": {"face": "(1 1 0)", "terminations": ["Sc2Te2, with 2 Sc at 0.86 Å beneath it as cut", "2 Sc, with Si at 0.33 Å beneath it as cut"]}, "method": {"name": "r²SCAN on a slab", "program": "dft", "known_error": "In our r²SCAN tests on four faces of Fe and Ni, work functions were 0.25 to 1.0 eV too low, and Fe's mean surface energy matched measurement; other magnets' are untested."}, "notes": ["The slab was started in the crystal's magnetic order, and no other was tried at the face.", "The surface stress is rough: in our test on one face of a metal, it went from 0.8 to 1.9 N/m with the mesh and the thickness.", "The moments are sizes, for each element's outermost atoms, however deep those lie. Each is within a sphere whose radius is about 0.4 of its atom's shortest bond, so a change in that bond at the face changes the value by that alone.", "The cut breaks 15.2 Sc–Sc (3.23 to 3.33 Å), 12.2 Sc–Si (2.75 to 2.79 Å) and 12.2 Sc–Te (3.02 Å) bonds per nm², for the two new faces together.", "The slab's two sides differ, so its energy and stress are their means, and any pair of numbers is in the order of the terminations.", "The slab is bare and stoichiometric. A learned potential (PET-OMat) chose its cut and starting positions, from which r²SCAN relaxed it, with its middle held. A reconstruction may have been missed, and no other thickness was tried.", "The values leave out spin–orbit coupling.", "The remaining notes are on the crystal's structure and ground state.", "r²SCAN can give a metal moments that are too large, or that the real one lacks, and can choose the wrong order."], "structure": {"cell": {"a": 7.129, "c": 13.013}, "sites": [["Sc", "4c", 0, 0, 0], ["Sc", "16l", 0.1642, 0.6642, 0.1405], ["Si", "8h", 0.3683, 0.8683, 0], ["Te", "4a", 0, 0, 0.25]], "relaxed_in": "r²SCAN", "starting_structure": "a calculated one from the Alexandria database", "slab": {"atoms": 48, "thickness_A": 15.1, "surface_cell": {"a": 8.23, "b": 8.23, "gamma": 104.5}}}, "values": {"mean_surface_energy_J_per_m2": 1.32, "work_function_eV": [3.02, 2.99], "mean_tensile_surface_stress_averaged_over_directions_N_per_m": 1.5, "outer_atoms_move_out_from_slab_middle_A": [{"Te": 0.07, "Sc": -0.05}, {"Sc": -0.33}], "moment_within_spheres_of_topmost_atoms_μB": [{"Sc": 0.45}, {"Sc": 0.15}], "their_moment_within_spheres_in_the_crystal_μB": [{"Sc": 0.46}, {"Sc": 0.31}]}, "ground_state": {"method": "r²SCAN", "program": "dft", "energy_above_hull_meV_per_atom": 46, "magnetic_order": "ferromagnetic"}, "notes_on_the_results": {"notes": ["Another cut of this face gives 1.31 J/m²."]}, "run_times": {"this_property": ["The learned potential PET-OMat, first guess at the structure, which DFT may not use (16 atoms): 9 s on 4 vCPUs (Intel Xeon).", "The learned potential PET-OMat, screening and relaxations of candidate slabs, 3 runs (at most 96 atoms): from 54 s (1 face) to 2.6 min (13 faces) on 16 vCPUs (Intel Xeon), summing to 4.5 min.", "r²SCAN relaxation in a fixed cell, 6 runs (spin-polarised, cell with vacuum): from 68 s (32 atoms, 36 k-points, 5 steps) to 14 min (64 atoms, 15 k-points, 6 steps) on 16 vCPUs, summing to 34 min.", "r²SCAN single point, 11 runs (spin-polarised): from 73 s (16 atoms, 637 k-points) to 9.1 min (64 atoms, 35 k-points, cell with vacuum) on 16 vCPUs (AMD EPYC), summing to 45 min.", "Together these used 22 vCPU-hours.", "These runs were for 6 cuts of its faces together."]}}